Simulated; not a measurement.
{"step": "AlH(N(CH3)2)2* → AlH(N(CH3)2)* + N(CH3)2*", "face": "Al₃Sc(111)", "about": "Part of a network of reactions for the thermal atomic layer deposition of Al3Sc on itself. The slab was cut from the crystal at rev-vdW-DF2's lattice (a = 4.094 Å), and is 7.3 Å thick, with its lowest 50% of atoms held and Al and Sc outermost. In rev-vdW-DF2 it had the lowest surface energy of 9 endings of 5 low-index faces that aren't polar, each in its smallest cell, at chemical potentials midway between those of the film's equilibria with its two neighbouring solids. In rev-vdW-DF2's tests of this slab with Cl, CO and an adatom, a finer k-mesh than the energies' moved an energy of adsorption by up to 0.03 eV (2.3%), a wider cell (where the site was the same) by 0.04 eV (2.8%), and more held layers by 0.11 eV (7.6%), where the percentages are of those energies' mean size.", "method": "Plane-wave PAW DFT in our DFT code. rev-vdW-DF2 made the structures and vibrations, from starts that learned potentials proposed, and r²SCAN+rVV10, optB88-vdW and RPBE are single points on those structures. optB88-vdW is close kin to rev-vdW-DF2, so their agreement shows little, and RPBE has no dispersion, so it binds large fragments too weakly. A star marks what is adsorbed. Each fragment is alone in its cell on a clean face, where a film that grows is crowded and rough. Energies are electronic, with no zero-point energy unless they say so. The slab is Al48Sc16, with its lowest 32 atoms held, in a cell of 1.16 nm² by 25 Å, with a dipole correction. Its k-mesh is 2×2 shifted for structures and 3×3 shifted for energies, which are extrapolated from a Gaussian smearing of 0.2 eV. Each energy had a search for lower electronic states. rev-vdW-DF2's also tested for a magnet, and the other methods have spin only where it found one. Wavenumbers are with the slab held still, so by the reduced mass the stretch of a bond to one of its atoms is too low, by up to about half where that atom is much the lighter. Reactants and products are each at their lowest found, and apart, from runs that aren't among those timed here. Free molecules and solids were relaxed in rev-vdW-DF2 too, in cells and meshes of their own, and each method has one cutoff for them and the slab. Atoms count as bonded within 1.22 times the sum of their covalent radii plus 0.1 Å, and hollows of different stacking aren't told apart.", "search": "The learned potential PET-MAD began 18 scans and 40 guesses with the bonds half made, and refined the lowest, which it also tried at 24 other places. Another learned potential climbed from 32 copies of the lowest tops. DFT tried 3 of the lowest paths, and a lower one may exist. Moves between sites and conformers are taken to be faster than the step. One calculator jumped between all these structures, which is the likely cause of any warning on its trajectory's energy.", "known_errors": ["Against 15 barriers of small molecules on Ru, Rh, Ir and NiAl, derived from measurements (three are those of functionals that match molecular beams, one of them RPBE), the mean absolute error was 0.41 eV (46% of the mean size) in rev-vdW-DF2, 0.50 (55%) in r²SCAN+rVV10, 0.35 (39%) in optB88-vdW and 0.16 (18%) in RPBE. On average rev-vdW-DF2 put the 7 from the gas 0.56 eV (77%) too low, the 5 splittings on the surface 0.29 eV (31%) too low and the 3 recombinations 0.28 eV (22%) too high. In rev-vdW-DF2, 29 differences between them of over 0.2 eV (0.87 on average) were 58% off, and 86% had the right sign. So rev-vdW-DF2 missed our pass mark (0.2 eV and 25%, with differences under 50% off and 85% right in sign). RPBE met it. Trends between faces are barely tested. No measured case had a halogen, a precursor or a large ligand, or was on Mo or a silicide.", "In all 26 whole reactions that were checked against tabulated enthalpies (of metal halides, carbonyls and RuO₄), all four methods put the way from the gaseous precursor to the film too far uphill, by a mean 1.6 to 1.9 eV a molecule (47% to 57% of the mean size). Their spread doesn't show this error, and how it's shared among the steps is unknown.", "A random 162 steps were searched again on PET-MAD alone, about three times as hard and from another seed. In rev-vdW-DF2 its top was over 0.1 eV lower (about 14% of a typical barrier) in 24, and that much higher in 11. Only 10 of the lower ones were converged saddles that lead to the products, and those were at most 0.5 eV lower.", "As a test of the program alone, VASP made r²SCAN+rVV10 single points on the same structures for 1099 steps of smaller fragments without spin. Its barriers differed from our DFT code's by a mean 0.004 eV (0.6% of their mean size), and by at most 0.03."], "outcome": "The top is a saddle that was converged on DFT's forces, with a negative curvature along its mode. DFT relaxations from its two sides gave the structures before and after it. Those could stop at 0.05 eV/Å, so either may be a shelf and no true minimum.", "top_above_the_reactants_eV": {"rev-vdW-DF2": 0.73, "r²SCAN+rVV10": 0.74, "optB88-vdW": 0.78, "RPBE": 0.81, "range": "0.08 eV, 10% of their mean size (0.05 eV without RPBE)"}, "top_above_the_free_molecule_eV": {"rev-vdW-DF2": -1.38, "r²SCAN+rVV10": -1.5, "optB88-vdW": -1.39, "RPBE": -0.12, "range": "1.38 eV, 126% of their mean size (0.12 eV without RPBE)", "signs": "agree"}, "reaction_energy_eV": {"rev-vdW-DF2": 0.18, "r²SCAN+rVV10": 0.18, "optB88-vdW": 0.22, "RPBE": 0.37, "range": "0.19 eV, 80% of their mean size (0.04 eV without RPBE)", "signs": "agree"}, "rates": {"about": "By transition-state theory, at kT/h over the highest in free energy of the top and the two sides, with no tunnelling, diffusion or count of equivalent paths. Where two fragments meet, a constant is per site, and is to be multiplied by both coverages. The adsorbate's atoms vibrate harmonically on a rigid slab, with imaginary modes and those under 50 cm⁻¹ raised to that, which understates the entropy of what is loosely bound.", "°C": [200, 300, 400], "forward": {"rev-vdW-DF2_zero_point_change_to_the_top_eV": -0.07, "rev-vdW-DF2_prefactor_over_the_top_at_300_°C_per_s": "1.3e+13", "log10_rate_constant_per_s": {"rev-vdW-DF2": [6.1, 7.3, 8.2], "r²SCAN+rVV10": [6.0, 7.3, 8.2], "optB88-vdW": [5.5, 6.9, 7.8], "RPBE": [5.3, 6.7, 7.7], "range": [0.8, 0.6, 0.5], "range_without_RPBE": [0.6, 0.4, 0.4]}}, "backward": {"rev-vdW-DF2_zero_point_change_to_the_top_eV": -0.02, "rev-vdW-DF2_prefactor_over_the_top_at_300_°C_per_s": "2.1e+13", "log10_rate_constant_per_s": {"rev-vdW-DF2": [7.7, 8.7, 9.4], "r²SCAN+rVV10": [7.6, 8.6, 9.3], "optB88-vdW": [7.4, 8.5, 9.2], "RPBE": [8.8, 9.6, 10.2], "range": [1.4, 1.1, 1.0], "range_without_RPBE": [0.3, 0.2, 0.2]}}, "from_the_gas": {"about": "Of an ideal gas that is trapped at every collision, and then either leaves or takes this step, on 15 sites a nm².", "collisions_per_site_and_s_at_10_Pa": [7500.0, 6800.0, 6300.0], "log10_chance_per_collision": {"rev-vdW-DF2": [0.0, 0.0, 0.0], "r²SCAN+rVV10": [0.0, 0.0, 0.0], "optB88-vdW": [0.0, 0.0, 0.0], "RPBE": [-3.9, -4.0, -4.1], "range": [3.9, 4.0, 4.1], "range_without_RPBE": [0.0, 0.0, 0.0]}}}, "in_rev-vdW-DF2": {"apart": {"AlH(N(CH3)2)2*": "Al to 2 Al and 1 Sc; N to 1 Al; H to 1 Sc", "AlH(N(CH3)2)*": "Al to 2 Al and 1 Sc; N to 1 Sc", "N(CH3)2*": "N to 1 Al and 1 Sc"}, "along_the_path": {"before": {"eV_against_the_top_on_the_structures_mesh": -0.75, "parting_Al1–N15_Å": 1.95, "bonded": "Al to 2 Al and 1 Sc; N to 1 Al; H to 1 Sc"}, "top": {"eV_against_the_top_on_the_structures_mesh": 0.0, "parting_Al1–N15_Å": 2.66, "bonded": "Al to 2 Al and 1 Sc; C to 1 Sc; N to 1 Al and 1 Sc; H to 1 Sc"}, "after": {"eV_against_the_top_on_the_structures_mesh": -0.46, "parting_Al1–N15_Å": 4.38, "bonded": "Al to 2 Al and 1 Sc; N to 1 Al and 1 Sc; H to 1 Sc"}}, "at_the_top": {"bonds_to_the_slab_Å": {"Al1–Al(s)": [2.63, 2.77], "Al1–Sc(s)": [2.78], "C11–Sc(s)": [2.81], "N15–Al(s)": [1.98], "N15–Sc(s)": [2.71], "H20–Sc(s)": [2.09]}, "own_bonds_Å": {"Al1–N6": 1.79, "C2–N6": 1.45, "N6–C7": 1.45, "C11–N15": 1.46, "N15–C16": 1.47, "Al1–H20": 1.67}, "bader_charge_e": -1.14, "bader_charges_e": {"Al1": 1.25, "C2": 0.35, "N6": -1.41, "C7": 0.36, "C11": 0.28, "N15": -1.4, "C16": 0.28}, "work_function_eV": {"clean": 4.43, "with_it": 3.82}, "d_band_centre_of_the_bonded_atoms_when_clean_eV": 1.95, "largest_move_of_a_slab_atom_Å": 0.24, "wavenumbers_cm-1": "153i 48 49 56 85 108 131 147 158 166 205 225 239 248 271 275 283 293 370 419 499 634 888 975 991 1016 1056 1065 1079 1095 1104 1123 1159 1186 1259 1371 1379 1395 1401 1413 1418 1420 1427 1435 1450 1465 1470 1507 2626 2848 2854 2870 2876 2887 2917 2922 2961 2962 2969 2988", "structure_Å": "Al1 0.00 0.00 2.05; C2 -1.07 1.79 4.03; H3 -1.24 2.38 3.12; H4 -0.48 2.41 4.73; H5 -2.05 1.60 4.50; N6 -0.38 0.54 3.72; C7 -0.16 -0.28 4.89; H8 0.32 -1.23 4.62; H9 -1.11 -0.52 5.41; H10 0.50 0.23 5.63; C11 1.97 2.73 2.49; H12 1.92 2.59 3.59; H13 1.03 3.21 2.18; H14 2.80 3.49 2.35; N15 2.20 1.47 1.81; C16 3.14 0.68 2.63; H17 4.11 1.19 2.76; H18 2.70 0.50 3.62; H19 3.34 -0.30 2.16; H20 0.51 -1.59 1.93; Sc(s) 0.24 -1.69 -0.14; Al(s) 1.68 0.82 0.01; Al(s) -1.24 0.87 -0.10; Sc(s) 3.11 3.25 -0.02"}}, "notes": ["No barrier was sought between the gas and its adsorbed state."], "run_times": ["a search for a fragment's poses with the learned potential PET-MAD (84 atoms): 485 s on 16 vCPUs (AMD EPYC).", "a search for a step's saddles with the learned potential PET-MAD (84 atoms): 458 s on 16 vCPUs (AMD EPYC).", "rev-vdW-DF2 search for a saddle and its ends in our DFT code, with the learned potential PET-MAD choosing the steps (84 atoms): 2,987 s on 16 vCPUs (Intel Xeon).", "rev-vdW-DF2 relaxation of a slab in our DFT code (64 atoms): 17 s on 16 vCPUs (AMD EPYC).", "rev-vdW-DF2 single point on a slab in our DFT code, with a search for lower electronic states, 3 runs (64 to 84 atoms): 14 to 120 s each on 16 vCPUs (AMD EPYC).", "r²SCAN+rVV10 single point on a slab in our DFT code, with a search for lower electronic states, 2 runs (64 to 84 atoms): 59 to 334 s each on 16 vCPUs (AMD EPYC, Intel Xeon).", "optB88-vdW single point on a slab in our DFT code, with a search for lower electronic states, 2 runs (64 to 84 atoms): 23 to 26 s each on 16 vCPUs (AMD EPYC).", "RPBE single point on a slab in our DFT code, with a search for lower electronic states, 2 runs (64 to 84 atoms): 12 to 79 s each on 16 vCPUs (AMD EPYC, Intel Xeon).", "searches for saddles and their ends with a learned potential, and not DFT (84 atoms): 28 s on one shared H100.", "rev-vdW-DF2 force constants of an adsorbate by finite differences in our DFT code, 4 runs (84 atoms): 240 to 483 s each on 16 vCPUs (AMD EPYC, Intel Xeon)."]}